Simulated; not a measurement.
{"formula": "LiMg2RuH7", "space_group": "P6_3/mmc", "property": "dielectric response", "method": {"name": "r²SCAN perturbation theory, at 0 K", "program": "dft"}, "notes": ["The indices and the reflectance, at normal incidence, hold well below the gap and above the vibrations, and the polarisability is by Clausius and Mossotti's relation. A single permittivity is a mean over directions, and the single index and the reflectance follow from the mean electronic permittivity. The principal indices are listed lowest first, and the birefringence is their spread.", "Tensors have x along a and y in the plane of a and b, and a Born tensor is that of the atom at its site's listed position, with a row for each direction of the field. An element's sites are numbered in the structure's order.", "The listed frequencies are harmonic, at Γ and transverse, with each degenerate set given once, and a negative one is imaginary. Stability away from Γ wasn't calculated.", "The remaining notes are on the crystal's structure and ground state.", "The gap in r²SCAN is typically 20 to 30% too narrow, by our tests."], "values": {"static_permittivity": null, "electronic_permittivity": 3.93, "ionic_permittivity": null, "refractive_index": 1.98, "principal_refractive_indices": [1.866, 2.039, 2.039], "birefringence": 0.172, "reflectance_below_the_gap": 0.109, "electronic_polarisability_Å3_per_formula_unit": 11.8, "static_permittivity_tensor": null, "electronic_permittivity_tensor": [[4.16, 0, 0], [0, 4.16, 0], [0, 0, 3.48]], "born_charges_e": [{"site": "Li", "mean": 1.03, "tensor": [[0.81, 0, 0], [0, 0.81, 0], [0, 0, 1.48]]}, {"site": "Mg", "mean": 1.96, "tensor": [[2.2, 0, 0], [0, 2.2, 0], [0, 0, 1.5]]}, {"site": "Ru", "mean": -2.84, "tensor": [[-3.24, 0, 0], [0, -3.24, 0], [0, 0, -2.04]]}, {"site": "H1", "mean": -0.97, "tensor": [[-0.79, 0, 0], [0, -0.79, 0], [0, 0, -1.34]]}, {"site": "H2", "mean": -0.19, "tensor": [[0.1, 0, 0], [0, -0.49, -0.45], [0, -0.28, -0.18]]}], "infrared_active_frequencies_cm-1": [130, 202, 230, 425, 556, 817, 852, 933, 1587, 1704, 1791], "permittivity_that_each_adds": null, "other_optical_frequencies_cm-1": [-102, -100, 80, 136, 141, 198, 216, 227, 230, 296, 321, 352, 377, 452, 564, 700, 700, 816, 841, 845, 850, 885, 890, 932, 1679, 1699, 1807, 1931, 1932, 1972, 1973], "highest_polar_longitudinal_frequency_cm-1": 1808}, "structure": {"cell": {"a": 4.676, "c": 10.605}, "sites": [["Li", "2b", 0, 0, 0.25], ["Mg", "4f", "1/3", "2/3", 0.0755], ["Ru", "2a", 0, 0, 0], ["H", "2c", "1/3", "2/3", 0.25], ["H", "12k", 0.1658, 0.3316, 0.5951]], "relaxed_in": "r²SCAN", "starting_structure": "a measured one, of the deuterated compound, from the Crystallography Open Database"}, "ground_state": {"method": "r²SCAN", "program": "dft", "energy_above_hull_meV_per_atom": 0, "magnetic_order": "none"}, "notes_on_the_results": {"notes": ["The static permittivity is too unsure to count as a result. A vibration at Γ is imaginary, at 102i cm⁻¹, so in r²SCAN the crystal would distort, unless zero-point motion or heat holds it. The ions' response holds only at a minimum. Moving the atoms along the vibration at 102i cm⁻¹ would lower the space group to P-31c. As calculated, the static permittivity would be 22.5 in the plane of a and b and 6.37 along c, with a mean of 17.1.", "The lowest optical vibration's kinetic energy is 100% H, and the highest one's 100% H.", "By site, the lowest vibration's kinetic energy is 100% H2.", "The structure's symmetry forbids piezoelectricity."], "on_the_method": {"known_error": "In our tests against measurements, in r²SCAN, electronic permittivities under 5, in transition metals' compounds, were typically 10% off (4 crystals)."}}, "run_times": {"this_property": ["r²SCAN DFPT Γ-point phonons, permittivity and Born charges with their ground state (22 atoms, 75 k-points, further k-points of its own for the field's response): 27 s on 16 vCPUs (AMD EPYC)."]}}